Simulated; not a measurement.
{"formula": "CsAuCl4", "space_group": "C2/c", "property": "infrared spectrum", "method": {"name": "r²SCAN+rVV10, from the harmonic vibrations at Γ and the Born charges, with the response to a field in r²SCAN", "program": "dft", "known_error": "In our tests of r²SCAN on 200 measured infrared and Raman lines of 41 crystals, half of the frequencies were within 1.6% and nine in ten within 7%, soft ones worst, but no intensity was compared with a measurement."}, "notes": ["By symmetry, the optical modes are 7Ag + 8Bg, seen in Raman spectra alone; and 9Au + 9Bu, seen in infrared spectra alone.", "Only a few kinds of bond are examined in naming a mode's motion, so it may also stretch others.", "The lines are at their harmonic, transverse frequencies. Stability away from Γ wasn't calculated. Intensities are areas, averaged over directions and for a mole of the formula as it's written. A relative one has the largest as 100, and is null where symmetry forbids the line. Brackets give the direction of the field that is absorbed. Only the main shares of the kinetic energy are given.", "The values leave out spin–orbit coupling.", "The remaining notes are on the crystal's structure and ground state.", "In our tests on compounds of Rh, Ir, Pd, Pt or Au with oxygen or a halogen, the gap in r²SCAN+rVV10 was typically 30 to 50% narrower than HSE06's, which may itself be too wide."], "caution": "The crystal's structure or ground state is in some doubt; see the notes after the results.", "values": {"infrared_active_lines": 18, "strongest_line_cm-1": 349, "its_intensity_km_per_mol": 122, "total_intensity_km_per_mol": 328, "highest_polar_longitudinal_frequency_cm-1": 362, "lines": [{"frequency_cm-1": 31, "symmetry": "Au (∥ b)", "relative_intensity": 0, "raman_active": false, "kinetic_energy": "Au 59%, Cl 41%", "motion": "shifts AuCl₄ groups"}, {"frequency_cm-1": 34, "symmetry": "Bg", "relative_intensity": null, "raman_active": true, "kinetic_energy": "Cs 86%"}, {"frequency_cm-1": 38, "symmetry": "Ag", "relative_intensity": null, "raman_active": true, "kinetic_energy": "Cs 56%, Cl 44%"}, {"frequency_cm-1": 46, "symmetry": "Bu (⊥ b)", "relative_intensity": 0, "raman_active": false, "kinetic_energy": "Au 64%, Cl 33%", "motion": "shifts AuCl₄ groups"}, {"frequency_cm-1": 47, "symmetry": "Bu (⊥ b)", "relative_intensity": 15, "raman_active": false, "kinetic_energy": "Cs 71%, Au 18%"}, {"frequency_cm-1": 55, "symmetry": "Au (∥ b)", "relative_intensity": 0, "raman_active": false, "kinetic_energy": "Au 68%, Cl 25%", "motion": "shifts AuCl₄ groups"}, {"frequency_cm-1": 57, "symmetry": "Bg", "relative_intensity": null, "raman_active": true, "kinetic_energy": "Cl 56%, Cs 44%", "motion": "turns AuCl₄ groups"}, {"frequency_cm-1": 64, "symmetry": "Bu (⊥ b)", "relative_intensity": 12, "raman_active": false, "kinetic_energy": "Cs 65%, Au 25%"}, {"frequency_cm-1": 68, "symmetry": "Au (∥ b)", "relative_intensity": 12, "raman_active": false, "kinetic_energy": "Cs 61%, Au 27%"}, {"frequency_cm-1": 70, "symmetry": "Bg", "relative_intensity": null, "raman_active": true, "kinetic_energy": "Cl 80%, Cs 20%", "motion": "turns AuCl₄ groups"}, {"frequency_cm-1": 71, "symmetry": "Ag", "relative_intensity": null, "raman_active": true, "kinetic_energy": "Cl 76%, Cs 24%", "motion": "turns AuCl₄ groups"}, {"frequency_cm-1": 76, "symmetry": "Bg", "relative_intensity": null, "raman_active": true, "kinetic_energy": "Cl 52%, Cs 48%"}, {"frequency_cm-1": 94, "symmetry": "Bg", "relative_intensity": null, "raman_active": true, "kinetic_energy": "Cl 99%", "motion": "turns AuCl₄ groups"}, {"frequency_cm-1": 95, "symmetry": "Ag", "relative_intensity": null, "raman_active": true, "kinetic_energy": "Cl 99%", "motion": "turns AuCl₄ groups"}, {"frequency_cm-1": 97, "symmetry": "Ag", "relative_intensity": null, "raman_active": true, "kinetic_energy": "Cl 81%, Cs 19%", "motion": "turns AuCl₄ groups"}, {"frequency_cm-1": 101, "symmetry": "Bu (⊥ b)", "relative_intensity": 0, "raman_active": false, "kinetic_energy": "Cl 96%", "motion": "bends AuCl₄ groups"}, {"frequency_cm-1": 105, "symmetry": "Au (∥ b)", "relative_intensity": 0, "raman_active": false, "kinetic_energy": "Cl 95%", "motion": "bends AuCl₄ groups"}, {"frequency_cm-1": 135, "symmetry": "Bu (⊥ b)", "relative_intensity": 11, "raman_active": false, "kinetic_energy": "Cl 66%, Au 33%", "motion": "bends AuCl₄ groups"}, {"frequency_cm-1": 141, "symmetry": "Au (∥ b)", "relative_intensity": 7, "raman_active": false, "kinetic_energy": "Cl 76%, Au 24%", "motion": "bends AuCl₄ groups"}, {"frequency_cm-1": 164, "symmetry": "Bu (⊥ b)", "relative_intensity": 0, "raman_active": false, "kinetic_energy": "Cl 88%", "motion": "bends AuCl₄ groups"}, {"frequency_cm-1": 165, "symmetry": "Au (∥ b)", "relative_intensity": 0, "raman_active": false, "kinetic_energy": "Cl 87%", "motion": "bends AuCl₄ groups"}, {"frequency_cm-1": 176, "symmetry": "Bg", "relative_intensity": null, "raman_active": true, "kinetic_energy": "Cl 99%", "motion": "bends AuCl₄ groups"}, {"frequency_cm-1": 177, "symmetry": "Ag", "relative_intensity": null, "raman_active": true, "kinetic_energy": "Cl 99%", "motion": "bends AuCl₄ groups"}, {"frequency_cm-1": 184, "symmetry": "Bu (⊥ b)", "relative_intensity": 1, "raman_active": false, "kinetic_energy": "Cl 89%", "motion": "bends AuCl₄ groups"}, {"frequency_cm-1": 185, "symmetry": "Au (∥ b)", "relative_intensity": 1, "raman_active": false, "kinetic_energy": "Cl 89%", "motion": "bends AuCl₄ groups"}, {"frequency_cm-1": 310, "symmetry": "Ag", "relative_intensity": null, "raman_active": true, "kinetic_energy": "Cl 100%", "motion": "stretches Au–Cl"}, {"frequency_cm-1": 313, "symmetry": "Bg", "relative_intensity": null, "raman_active": true, "kinetic_energy": "Cl 100%", "motion": "stretches Au–Cl antisymmetrically"}, {"frequency_cm-1": 338, "symmetry": "Au (∥ b)", "relative_intensity": 49, "raman_active": false, "kinetic_energy": "Cl 73%, Au 27%", "motion": "stretches Au–Cl antisymmetrically"}, {"frequency_cm-1": 339, "symmetry": "Bu (⊥ b)", "relative_intensity": 49, "raman_active": false, "kinetic_energy": "Cl 74%, Au 26%", "motion": "stretches Au–Cl antisymmetrically"}, {"frequency_cm-1": 344, "symmetry": "Bg", "relative_intensity": null, "raman_active": true, "kinetic_energy": "Cl 100%", "motion": "stretches Au–Cl symmetrically"}, {"frequency_cm-1": 344, "symmetry": "Ag", "relative_intensity": null, "raman_active": true, "kinetic_energy": "Cl 100%", "motion": "stretches Au–Cl"}, {"frequency_cm-1": 349, "symmetry": "Bu (⊥ b)", "relative_intensity": 100, "raman_active": false, "kinetic_energy": "Cl 73%, Au 27%", "motion": "stretches Au–Cl antisymmetrically"}, {"frequency_cm-1": 354, "symmetry": "Au (∥ b)", "relative_intensity": 9, "raman_active": false, "kinetic_energy": "Cl 74%, Au 26%", "motion": "stretches Au–Cl antisymmetrically"}]}, "structure": {"cell": {"a": 13.476, "b": 6.176, "c": 9.123, "beta": 107.97}, "sites": [["Cs", "4e", 0, 0.158, 0.25], ["Au", "4c", 0.25, 0.25, 0], ["Cl", "8f", 0.0782, 0.3471, 0.9414], ["Cl", "8f", 0.2172, 0.0507, 0.6283]], "relaxed_in": "r²SCAN+rVV10", "starting_structure": "a calculated one from the Materials Project"}, "ground_state": {"method": "r²SCAN+rVV10", "program": "dft", "energy_above_hull_meV_per_atom": 0, "magnetic_order": "none"}, "notes_on_the_results": {"notes": ["The Born charges, as means over directions and each element's atoms, are 1.34 for Cs, 1.44 for Au and −0.70 for Cl. A line's dipole needn't follow from the mean Born charges, since their principal values run from 0.44 to 2.15 for Au and from −1.48 to −0.24 for Cl.", "The remaining notes are on the crystal's structure and ground state.", "Learned potentials relaxed some other structures of this formula and put them higher, and DFT didn't calculate them, so one may still be lower."]}, "run_times": {"this_property": ["r²SCAN+rVV10 finite-difference Γ-point phonons with their ground state (12 atoms, 48 k-points): 71 s on 16 vCPUs (AMD EPYC).", "r²SCAN DFPT permittivity and Born charges with their ground state (12 atoms, 48 k-points, further k-points of its own for the field's response): 20 s on 16 vCPUs (AMD EPYC).", "Together these used 24 vCPU-minutes."]}}